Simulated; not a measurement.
{"formula": "KMgAlSb2", "space_group": "C2/m", "property": "refractive index and optical absorption", "method": {"name": "r²SCAN+rVV10 by independent particles, moved to HSE06's gap, without excitons, local fields, phonons or spin–orbit coupling", "program": "dft", "known_error": "In our tests on 54 crystals with direct gaps over 1.2 eV, it missed the refractive index measured below the gap by 3% on average, while Abbe numbers were about a quarter too high, and absorption near the edge was often only half the measured."}, "notes": ["If p, d or f levels of Sb form a band edge, spin–orbit coupling mixes them, which can brighten a weak or forbidden transition, though not one that parity forbids, and can shrink the spread between polarisations.", "The onsets share the error of HSE06's gap. In our tests on 150 semiconductors to which it gave 1 to 4 eV, HSE06 missed the measured gap by 0.3 eV on average, and was up to about 1 eV too narrow in ionic ones.", "Coordinates of k are in the reciprocal axes of the conventional cell.", "The remaining notes are on the crystal's structure and ground state.", "Without spin–orbit coupling, a narrow gap in r²SCAN+rVV10 of a compound of Sb, Te, Hg or Tl can be too wide as well as too narrow.", "With spin–orbit coupling a gap in r²SCAN+rVV10 is usually too narrow, so it needn't be nearer the real one than the gap without."], "caution": "Some of these results are doubtful; see the notes after them.", "structure": {"cell": {"a": 14.619, "b": 4.457, "c": 11.337, "beta": 122.9}, "sites": [["K", "4i", 0.177, 0, 0.1344], ["Mg", "4i", 0.3553, 0, 0.5819], ["Al", "4i", 0.0374, 0, 0.6894], ["Sb", "4i", 0.1582, 0, 0.576], ["Sb", "4i", 0.4439, 0, 0.1606]], "relaxed_in": "r²SCAN+rVV10", "starting_structure": "a calculated one from the Alexandria database"}, "values": {"refractive_index_at_long_wavelengths": 2.95, "electronic_permittivity": 8.72, "refractive_index_at_589_nm": 3.57, "refractive_index_at_589_nm_by_polarisation": {"at 53° from c": 3.39, "along b": 3.55, "at 20° from a": 3.75}, "birefringence_at_long_wavelengths": 0.164, "birefringence_at_589_nm": 0.352, "abbe_number": null, "onset_of_direct_absorption_at_1_per_μm_eV": 1.48, "onset_above_band_gap_eV": 0.12, "onset_of_direct_absorption_at_10_per_μm_eV": 2.29, "direct_absorption_at_589_nm_per_μm": 6.5, "efficiency_of_an_ideal_solar_cell_0.5_μm_thick_by_direct_absorption_percent": 28.2}, "ground_state": {"method": "r²SCAN+rVV10", "program": "dft", "energy_above_hull_meV_per_atom": 54, "magnetic_order": "none"}, "notes_on_the_results": {"notes": ["Every transition is moved up by 0.23 eV, which makes the least direct gap 1.40 eV, as in HSE06. The band gap in HSE06 is 1.36 eV, and without phonons nothing is absorbed between the two.", "The transition across r²SCAN+rVV10's least direct gap, at the zone-boundary point k = (1, 0, 0), is forbidden or nearly so: its Kane energy 2|p|²/m is under 0.01 eV. The first transition at that point whose mean Kane energy is 1 eV or more lies 1.72 eV higher.", "Some polarisation reaches 1 per μm at 1.44 eV, and at 1.95 eV all of them do, a spread of 0.51 eV. The first polarisation lies along b and the last at 47° from a, 90° apart.", "Up to 8 eV, the mean ε₂, smoothed by 0.1 eV, has a peak of 17 at 4.2 eV.", "Light of 589 nm lies above the direct gap, so the index there is the real part of a complex one, which we haven't tested and which can change fast with the wavelength. The mean index rises by 0.2245 from 656 to 486 nm, for an Abbe number of 11.4, which doesn't count, since the crystal absorbs at or near those wavelengths.", "Sunlight (AM1.5G) offers 34.3 mA/cm² above the band gap of 1.36 eV, of which a film 500 nm thick on a mirror, with no reflection at its front, absorbs 28.9. With only the radiative loss of a perfect absorber with that gap, a film's efficiency would be 28.2%.", "Spin–orbit coupling, which is left out, narrows the least direct gap by 0.17 eV, and may move the onsets by as much. The absorption at 589 nm could then be much stronger."]}, "run_times": {"this_property": ["HSE06 single point with band energies (10 atoms, 60 k-points, bands at 6 k-points): 15 s on 16 vCPUs (AMD EPYC).", "r²SCAN+rVV10 single point with independent-particle optics (10 atoms, 81 k-points, 107 bands, k·p interpolation between the k-points): 90 s on 4 vCPUs (Intel Xeon).", "r²SCAN+rVV10 single point with independent-particle optics (10 atoms, 81 k-points, 1 k-point for the optics, 17 empty bands): 41 s on 4 vCPUs (Intel Xeon).", "Together these used 13 vCPU-minutes."]}}